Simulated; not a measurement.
{"formula": "Pd3Se", "space_group": "Cmcm", "property": "orbital make-up of the electronic states", "method": {"name": "r²SCAN, with Löwdin's projections of the states", "program": "our DFT code", "known_error": "In our tests on 61 crystals, our DFT code and VASP agreed within 0.05 eV on a centre and 1 point on a share nine times in ten, but another choice of orbitals often changes a share by 10 to 60% of itself, and typically moves a centre by 0.1 eV, or by 0.3 for an early metal's d and 0.7 for a metal's p."}, "notes": ["Our DFT code projects the states on free atoms' orbitals, made orthogonal by Löwdin's method, and our own script averages over energy, so counts and shares are approximate.", "A shell's centre is the mean energy of the middle 80% of its filled states, over all its element's atoms, and its marks are the means around their 10% and 90% points. Its count includes its share of the bonds, so a formally empty shell has one too.", "Energies are from the Fermi level, and states are counted down to −12 eV, or −17 for Se 4p. A shell may have gaps between its marks, so its centre is a mean and needn't be a level. Weight in a distant band can pull a mark far out, and the centre too.", "Densities of states are of both spins, and are converged to about 5%, except beside narrow peaks and in dips. Those at the Fermi level are averaged over about 0.1 eV, so beside a steep edge they take in its tail.", "The rest of the states lies in shells that aren't named, such as most elements' outer s, or in no orbital, as between the atoms. Most metals' empty p shells aren't projected on, so their neighbours' counts and shares take in part of that weight.", "These states are calculated without spin–orbit coupling, which would split Se 4p."], "caution": "The crystal's structure or ground state is in some doubt; see the notes after the results.", "values": {"filled_shells": {"Pd 4d": {"electrons_per_atom": 9.3, "centre_eV": -2.65, "lower_mark_eV": -4.8, "upper_mark_eV": -1.0}, "Se 4p": {"electrons_per_atom": 4.2, "centre_eV": -5.67, "lower_mark_eV": -7.2, "upper_mark_eV": -1.2}}, "states_at_the_fermi_level_per_eV_per_atom": 0.47, "mean_states_per_eV_per_atom_in_ranges_from_the_fermi_level": {"−1.5 to 0 eV": 1.07, "−0.3 to 0 eV": 0.54, "0 to 0.3 eV": 0.45, "0 to 1.5 eV": 0.42}, "shares_at_the_fermi_level_percent": {"Pd 4d": 60, "Se 4p": 24, "the rest": 16}, "states_at_the_fermi_level_per_eV_per_atom_of_its_element": {"Pd 4d": 0.38, "Se 4p": 0.46}}, "structure": {"cell": {"a": 3.399, "b": 10.099, "c": 7.45}, "sites": [["Pd", "4c", 0, 0.0463, 0.25], ["Pd", "8f", 0, 0.3681, 0.0577], ["Se", "4c", 0, 0.7328, 0.25]], "relaxed_in": "r²SCAN", "starting_structure": "a calculated one from the Alexandria database"}, "ground_state": {"method": "r²SCAN", "program": "our DFT code", "energy_above_hull_meV_per_atom": 71, "magnetic_order": "none"}, "notes_on_the_results": {"notes": ["Within 1.5 eV of the Fermi level the density of states, per eV and atom and averaged over about 0.1 eV, is highest (2.25) at the lower end of that range. Within 1.5 eV of the Fermi level it is lowest (0.26) at the upper end of that range.", "The remaining notes are on the crystal's structure and ground state.", "Another structure of this formula, one built by analogy with a form of Pd₃S, in space group Cmcm too but with its atoms arranged differently, lies 51 meV per atom below the crystal."]}, "run_times": {"this_property": ["Our DFT code, r²SCAN single point with density of states (8 atoms, 605 k-points, 3,600-point k-mesh for the density of states): 32 s on 16 vCPUs (Intel Xeon)."]}}